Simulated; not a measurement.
{"formula": "Ta3RhAl2C", "space_group": "Fd-3m", "property": "relaxed structure and formation energy", "method": {"name": "r²SCAN", "program": "dft", "known_error": "On alloys and other crystals with few anions or none in our tests, it missed measured formation enthalpies by 0.05 eV per atom and volumes by 1.5% on average. Its competing phases and elements may have used any of our builds. Put on one zero, their energies agreed within 0.13 meV per atom in nine of ten, but about one magnetic run in fifty ended in another state."}, "notes": ["A learned potential took the relaxation's first steps, and DFT finished it. No distortion of lower symmetry was looked for, except any that an order of spins or orbitals brings, so the crystal may be unstable against one.", "The values with spin–orbit coupling rest on a further run, with no atom moved. All the others leave it out.", "The hull is built from a list of measured and predicted phases of these elements, in the same method. Most of those were relaxed by a learned potential and then loosely by DFT, which in a few left the potential's cell as it was.", "In our tests the cohesive energies of 22 transition metals missed by 0.4 eV per atom on average, and a compound carries its elements' errors in proportion.", "The states at the Fermi level are averaged over about 0.1 eV.", "Our list of phases has no other structure of this formula, so none was compared."], "values": {"formation_energy_eV_per_atom": -0.783, "energy_above_hull_meV_per_atom": 0, "cohesive_energy_eV_per_atom": 7.08, "band_gap_eV": 0.0, "states_at_fermi_level_per_eV_per_atom": 0.31, "unenhanced_sommerfeld_coefficient_mJ_per_K2_per_mol_of_atoms": 0.74, "density_g_per_cm3": 11.85, "volume_Å3_per_atom": 14.25, "magnetic_order": "none", "formation_energy_with_spin_orbit_eV_per_atom": -0.787, "band_gap_with_spin_orbit_eV": 0.0, "states_at_fermi_level_with_spin_orbit_per_eV_per_atom": 0.31, "dimensions_of_bonding": 3, "is_polar": false, "nearest_neighbours_Å": {"Ta–C": 2.19, "Rh–Al": 2.53}, "neighbours": {"Ta": "2 C at 2.19 Å (142° apart), 4 Al (2 at 2.77 and 2 at 3.03 Å), 2 Rh at 3.02 Å and 8 Ta (4 at 3.07 and 4 at 3.11 Å)", "Rh": "6 Al at 2.53 Å and 6 Ta at 3.02 Å [icosahedron]", "Al": "3 Rh at 2.53 Å, 3 Al at 2.74 Å and 6 Ta (3 at 2.77 and 3 at 3.03 Å) [icosahedron]", "C": "6 Ta at 2.19 Å [CTa₆ octahedron]"}, "lowest_mixture_of_other_formulas": [{"formula": "Ta2C", "space_group": "P-3m1", "share_of_atoms": 0.429, "formation_energy_eV_per_atom": -0.698, "structure_is_from": "the Materials Project"}, {"formula": "Ta2RhAl3", "space_group": "P6_3/mmc", "share_of_atoms": 0.429, "formation_energy_eV_per_atom": -0.627, "structure_is_from": "Alexandria"}, {"formula": "RhAl", "space_group": "Pm-3m", "share_of_atoms": 0.143, "formation_energy_eV_per_atom": -1.167, "structure_is_from": "the Materials Project"}], "energy_above_that_mixture_meV_per_atom": -49}, "structure": {"origin_choice": 2, "cell": {"a": 11.685}, "sites": [["Ta", "48f", 0.439, 0.125, 0.125], ["Rh", "16c", 0, 0, 0], ["Al", "32e", 0.2079, 0.2079, 0.2079], ["C", "16d", 0.5, 0.5, 0.5]], "relaxed_in": "r²SCAN", "before_relaxation": {"source": "a guess, made by putting other elements into another crystal's structure, and relaxing or resizing it with learned potentials", "space_group": "Fd-3m", "origin_choice": 2, "cell": {"a": 11.667}, "sites": [["Ta", "48f", 0.4393, 0.125, 0.125], ["Rh", "16c", 0, 0, 0], ["Al", "32e", 0.2082, 0.2082, 0.2082], ["C", "16d", 0.5, 0.5, 0.5]]}}, "notes_on_the_results": {"notes": ["The formation energy is relative to bcc Ta, fcc Rh, fcc Al and graphite.", "The relaxed crystal is itself among the listed phases, one built by analogy with a form of Ta₃CoAl₂C.", "No lower state came from starting with parallel or opposed spins."]}, "run_times": {"relaxation_and_ground_state": ["The learned potential PET-MAD, first guess at the structure, which DFT may not use (28 atoms): 15 s on 4 vCPUs (AMD EPYC).", "r²SCAN single point, 4 runs (28 atoms): from 13 s (5×5×5 k-mesh, light settings) to 24 s (108 k-points, light settings) on 4 vCPUs, summing to 81 s.", "r²SCAN single point, 6 runs (spin-polarised, light settings): from 9 s (28 atoms, 5×5×5 k-mesh) to 70 s (56 atoms, 54 k-points) on 16 vCPUs, summing to 2.6 min.", "r²SCAN relaxation (28 atoms, 5×5×5 k-mesh, 5 steps): 13 s on 16 vCPUs (AMD EPYC).", "r²SCAN single point with band energies (28 atoms, 5×5×5 k-mesh, bands at 29 k-points): 10 s on 16 vCPUs (AMD EPYC).", "r²SCAN single point with density of states (28 atoms, 4×4×4 k-mesh, 8×8×8 k-mesh for the density of states): 14 s on 16 vCPUs (AMD EPYC).", "r²SCAN+SOC single point with density of states (28 atoms, 4×4×4 k-mesh, 8×8×8 k-mesh for the density of states): 27 s on 16 vCPUs (AMD EPYC).", "Together these used 66 vCPU-minutes."]}}